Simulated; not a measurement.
{"series": "dissociative adsorption, as the crystal changes (reaction: SiH₂Cl₂(g) → SiHCl₂* + H*; face: (001)-2×1; cover of the other sites: none; strain: that of growth on Si; at the two atoms of one dimer (bare Si and bare Si))", "what_changes": "the crystal", "about": "These values are gathered from the members' own records, and the series may have further members that aren't given here. A pair of members is compared in the methods that have both. The methods disagree on it if two put it in opposite orders, each by more than any stated margin, and it's otherwise too close to tell if one is within that margin. Signs are counted likewise. A percentage is null where the mean size is within the margin. Agreement between methods doesn't show that they're right.", "quantities": [{"quantity": "the barrier from the lowest earlier minimum on the surface to the saddle, in eV", "methods_and_checks": ["Plane-wave PAW DFT on slabs in the DFT code, with no zero-point terms. A learned potential proposed the structures, r²SCAN+rVV10 converged them, and any other method is a single point on those. This sort of step missed our check against measurements. Against 3 measured activation energies of hydrides' and HCl's sticking on Si(001) and Ge(001), with zero-point terms added and the lowest of our mechanisms for each, r²SCAN+rVV10 was off by 0.33 eV on average (98% of their mean size), and too low in each. On the same structures the error was 0.26 eV (77%) in HSE06-D3(BJ), 0.21 eV (62%) in rev-vdW-DF2, 0.19 eV (57%) in RPBE. An apparent activation energy of sticking is only a rough measure of the saddle's energy from the gas. RPBE has no dispersion term, so can put a state that dispersion binds, as it does a large adsorbed molecule, far too high. The methods' agreement is therefore also counted without it."], "members": [{"member": "Si", "note": "Its own record lists a doubt.", "r²SCAN+rVV10": 0.24, "HSE06-D3(BJ)": 0.3, "rev-vdW-DF2": 0.32, "RPBE": 0.08}, {"member": "Si₀.₂₅Ge₀.₇₅", "note": "Its own record lists a doubt.", "r²SCAN+rVV10": 0.18, "HSE06-D3(BJ)": 0.2, "rev-vdW-DF2": 0.25, "RPBE": 0.29}, {"member": "Si₀.₅Ge₀.₅", "note": "Its own record lists a doubt.", "r²SCAN+rVV10": 0.26, "HSE06-D3(BJ)": 0.29, "rev-vdW-DF2": 0.35, "RPBE": 0.24}, {"member": "Si₀.₇₅Ge₀.₂₅", "r²SCAN+rVV10": 0.32, "HSE06-D3(BJ)": 0.36, "rev-vdW-DF2": 0.36, "RPBE": 0.32}], "agreement": {"margin": 0.03, "all methods but RPBE": {"on_each_member's_sign": {"agree": 4, "disagree": 0}, "on_each_pair's_order": {"agree": 4, "disagree": 0, "too_close_to_tell": 2}}, "all methods": {"on_each_member's_sign": {"agree": 4, "disagree": 0}, "on_each_pair's_order": {"agree": 1, "disagree": 2, "too_close_to_tell": 3}}, "HSE06-D3(BJ) against r²SCAN+rVV10": {"on_each_member's_sign": {"agree": 4, "disagree": 0}, "on_each_pair's_order": {"agree": 5, "disagree": 0, "too_close_to_tell": 1}, "mean_difference": 0.0375, "mean_absolute_difference_as_percent_of_the_mean_size": 15.0, "mean_absolute_difference_in_changes_between_members_as_percent_of_their_mean_size": 29.5}, "rev-vdW-DF2 against r²SCAN+rVV10": {"on_each_member's_sign": {"agree": 4, "disagree": 0}, "on_each_pair's_order": {"agree": 4, "disagree": 0, "too_close_to_tell": 2}, "mean_difference": 0.07, "mean_absolute_difference_as_percent_of_the_mean_size": 28.0, "mean_absolute_difference_in_changes_between_members_as_percent_of_their_mean_size": 36.4}, "RPBE against r²SCAN+rVV10": {"on_each_member's_sign": {"agree": 4, "disagree": 0}, "on_each_pair's_order": {"agree": 2, "disagree": 2, "too_close_to_tell": 2}, "mean_difference": -0.0175, "mean_absolute_difference_as_percent_of_the_mean_size": 29.0, "mean_absolute_difference_in_changes_between_members_as_percent_of_their_mean_size": 188.6}}}, {"quantity": "the largest rise on the whole way from the reactants to the products, any desorption included, in eV", "methods_and_checks": ["Plane-wave PAW DFT on slabs in the DFT code, with no zero-point terms. A learned potential proposed the structures, r²SCAN+rVV10 converged them, and any other method is a single point on those. This sort of step missed our check against measurements. Against 3 measured activation energies of hydrides' and HCl's sticking on Si(001) and Ge(001), with zero-point terms added and the lowest of our mechanisms for each, r²SCAN+rVV10 was off by 0.33 eV on average (98% of their mean size), and too low in each. On the same structures the error was 0.26 eV (77%) in HSE06-D3(BJ), 0.21 eV (62%) in rev-vdW-DF2, 0.19 eV (57%) in RPBE. An apparent activation energy of sticking is only a rough measure of the saddle's energy from the gas. RPBE has no dispersion term, so can put a state that dispersion binds, as it does a large adsorbed molecule, far too high. The methods' agreement is therefore also counted without it."], "members": [{"member": "Si", "note": "Its own record lists a doubt.", "r²SCAN+rVV10": 0.24, "HSE06-D3(BJ)": 0.3, "rev-vdW-DF2": 0.32, "RPBE": 0.35}, {"member": "Si₀.₂₅Ge₀.₇₅", "note": "Its own record lists a doubt.", "r²SCAN+rVV10": 0.18, "HSE06-D3(BJ)": 0.2, "rev-vdW-DF2": 0.25, "RPBE": 0.45}, {"member": "Si₀.₅Ge₀.₅", "note": "Its own record lists a doubt.", "r²SCAN+rVV10": 0.26, "HSE06-D3(BJ)": 0.29, "rev-vdW-DF2": 0.35, "RPBE": 0.45}, {"member": "Si₀.₇₅Ge₀.₂₅", "r²SCAN+rVV10": 0.32, "HSE06-D3(BJ)": 0.36, "rev-vdW-DF2": 0.36, "RPBE": 0.59}], "agreement": {"margin": 0.03, "all methods but RPBE": {"on_each_member's_sign": {"agree": 4, "disagree": 0}, "on_each_pair's_order": {"agree": 4, "disagree": 0, "too_close_to_tell": 2}}, "all methods": {"on_each_member's_sign": {"agree": 4, "disagree": 0}, "on_each_pair's_order": {"agree": 2, "disagree": 1, "too_close_to_tell": 3}}, "HSE06-D3(BJ) against r²SCAN+rVV10": {"on_each_member's_sign": {"agree": 4, "disagree": 0}, "on_each_pair's_order": {"agree": 5, "disagree": 0, "too_close_to_tell": 1}, "mean_difference": 0.0375, "mean_absolute_difference_as_percent_of_the_mean_size": 15.0, "mean_absolute_difference_in_changes_between_members_as_percent_of_their_mean_size": 29.5}, "rev-vdW-DF2 against r²SCAN+rVV10": {"on_each_member's_sign": {"agree": 4, "disagree": 0}, "on_each_pair's_order": {"agree": 4, "disagree": 0, "too_close_to_tell": 2}, "mean_difference": 0.07, "mean_absolute_difference_as_percent_of_the_mean_size": 28.0, "mean_absolute_difference_in_changes_between_members_as_percent_of_their_mean_size": 36.4}, "RPBE against r²SCAN+rVV10": {"on_each_member's_sign": {"agree": 4, "disagree": 0}, "on_each_pair's_order": {"agree": 3, "disagree": 1, "too_close_to_tell": 2}, "mean_difference": 0.21, "mean_absolute_difference_as_percent_of_the_mean_size": 84.0, "mean_absolute_difference_in_changes_between_members_as_percent_of_their_mean_size": 127.3}}}, {"quantity": "the saddle's energy from the gas, in eV", "methods_and_checks": ["Plane-wave PAW DFT on slabs in the DFT code, with no zero-point terms. A learned potential proposed the structures, r²SCAN+rVV10 converged them, and any other method is a single point on those. This sort of step missed our check against measurements. Against 3 measured activation energies of hydrides' and HCl's sticking on Si(001) and Ge(001), with zero-point terms added and the lowest of our mechanisms for each, r²SCAN+rVV10 was off by 0.33 eV on average (98% of their mean size), and too low in each. On the same structures the error was 0.26 eV (77%) in HSE06-D3(BJ), 0.21 eV (62%) in rev-vdW-DF2, 0.19 eV (57%) in RPBE. An apparent activation energy of sticking is only a rough measure of the saddle's energy from the gas. RPBE has no dispersion term, so can put a state that dispersion binds, as it does a large adsorbed molecule, far too high. The methods' agreement is therefore also counted without it."], "members": [{"member": "Si", "note": "Its own record lists a doubt.", "r²SCAN+rVV10": -0.25, "HSE06-D3(BJ)": -0.39, "rev-vdW-DF2": -0.17, "RPBE": 0.35}, {"member": "Si₀.₂₅Ge₀.₇₅", "note": "Its own record lists a doubt.", "r²SCAN+rVV10": -0.2, "HSE06-D3(BJ)": -0.33, "rev-vdW-DF2": -0.08, "RPBE": 0.45}, {"member": "Si₀.₅Ge₀.₅", "note": "Its own record lists a doubt.", "r²SCAN+rVV10": -0.21, "HSE06-D3(BJ)": -0.34, "rev-vdW-DF2": -0.09, "RPBE": 0.45}, {"member": "Si₀.₇₅Ge₀.₂₅", "r²SCAN+rVV10": -0.08, "HSE06-D3(BJ)": -0.22, "rev-vdW-DF2": -0.01, "RPBE": 0.59}], "agreement": {"margin": 0.03, "all methods but RPBE": {"on_each_member's_sign": {"agree": 3, "disagree": 0, "too_close_to_tell": 1}, "on_each_pair's_order": {"agree": 5, "disagree": 0, "too_close_to_tell": 1}}, "all methods": {"on_each_member's_sign": {"agree": 0, "disagree": 4}, "on_each_pair's_order": {"agree": 5, "disagree": 0, "too_close_to_tell": 1}}, "HSE06-D3(BJ) against r²SCAN+rVV10": {"on_each_member's_sign": {"agree": 4, "disagree": 0}, "on_each_pair's_order": {"agree": 5, "disagree": 0, "too_close_to_tell": 1}, "mean_difference": -0.135, "mean_absolute_difference_as_percent_of_the_mean_size": 73.0, "mean_absolute_difference_in_changes_between_members_as_percent_of_their_mean_size": 7.7}, "rev-vdW-DF2 against r²SCAN+rVV10": {"on_each_member's_sign": {"agree": 3, "disagree": 0, "too_close_to_tell": 1}, "on_each_pair's_order": {"agree": 5, "disagree": 0, "too_close_to_tell": 1}, "mean_difference": 0.0975, "mean_absolute_difference_as_percent_of_the_mean_size": 52.7, "mean_absolute_difference_in_changes_between_members_as_percent_of_their_mean_size": 36.5}, "RPBE against r²SCAN+rVV10": {"on_each_member's_sign": {"agree": 0, "disagree": 4}, "on_each_pair's_order": {"agree": 5, "disagree": 0, "too_close_to_tell": 1}, "mean_difference": 0.645, "mean_absolute_difference_as_percent_of_the_mean_size": 348.6, "mean_absolute_difference_in_changes_between_members_as_percent_of_their_mean_size": 42.3}}}, {"quantity": "the adsorption energy, in eV", "methods_and_checks": ["Plane-wave PAW DFT on slabs in the DFT code, with no zero-point terms. A learned potential proposed the structures, r²SCAN+rVV10 converged them, and any other method is a single point on those. This sort of step missed our check against measurements. Against 3 measured activation energies of hydrides' and HCl's sticking on Si(001) and Ge(001), with zero-point terms added and the lowest of our mechanisms for each, r²SCAN+rVV10 was off by 0.33 eV on average (98% of their mean size), and too low in each. On the same structures the error was 0.26 eV (77%) in HSE06-D3(BJ), 0.21 eV (62%) in rev-vdW-DF2, 0.19 eV (57%) in RPBE. An apparent activation energy of sticking is only a rough measure of the saddle's energy from the gas. RPBE has no dispersion term, so can put a state that dispersion binds, as it does a large adsorbed molecule, far too high. The methods' agreement is therefore also counted without it."], "members": [{"member": "Si", "note": "Its own record lists a doubt.", "r²SCAN+rVV10": -0.49, "HSE06-D3(BJ)": -0.68, "rev-vdW-DF2": -0.49, "RPBE": 0.27}, {"member": "Si₀.₂₅Ge₀.₇₅", "note": "Its own record lists a doubt.", "r²SCAN+rVV10": -0.38, "HSE06-D3(BJ)": -0.53, "rev-vdW-DF2": -0.33, "RPBE": 0.16}, {"member": "Si₀.₅Ge₀.₅", "note": "Its own record lists a doubt.", "r²SCAN+rVV10": -0.47, "HSE06-D3(BJ)": -0.63, "rev-vdW-DF2": -0.44, "RPBE": 0.21}, {"member": "Si₀.₇₅Ge₀.₂₅", "r²SCAN+rVV10": -0.41, "HSE06-D3(BJ)": -0.58, "rev-vdW-DF2": -0.37, "RPBE": 0.27}], "agreement": {"margin": 0.03, "all methods but RPBE": {"on_each_member's_sign": {"agree": 4, "disagree": 0}, "on_each_pair's_order": {"agree": 4, "disagree": 0, "too_close_to_tell": 2}}, "all methods": {"on_each_member's_sign": {"agree": 0, "disagree": 4}, "on_each_pair's_order": {"agree": 1, "disagree": 4, "too_close_to_tell": 1}}, "HSE06-D3(BJ) against r²SCAN+rVV10": {"on_each_member's_sign": {"agree": 4, "disagree": 0}, "on_each_pair's_order": {"agree": 4, "disagree": 0, "too_close_to_tell": 2}, "mean_difference": -0.168, "mean_absolute_difference_as_percent_of_the_mean_size": 38.3, "mean_absolute_difference_in_changes_between_members_as_percent_of_their_mean_size": 33.3}, "rev-vdW-DF2 against r²SCAN+rVV10": {"on_each_member's_sign": {"agree": 4, "disagree": 0}, "on_each_pair's_order": {"agree": 4, "disagree": 0, "too_close_to_tell": 2}, "mean_difference": 0.03, "mean_absolute_difference_as_percent_of_the_mean_size": 6.9, "mean_absolute_difference_in_changes_between_members_as_percent_of_their_mean_size": 41.0}, "RPBE against r²SCAN+rVV10": {"on_each_member's_sign": {"agree": 0, "disagree": 4}, "on_each_pair's_order": {"agree": 1, "disagree": 2, "too_close_to_tell": 3}, "mean_difference": 0.665, "mean_absolute_difference_as_percent_of_the_mean_size": 152.0, "mean_absolute_difference_in_changes_between_members_as_percent_of_their_mean_size": 169.2}}}, {"quantity": "the reaction energy, in eV", "methods_and_checks": ["Plane-wave PAW DFT on slabs in the DFT code, with no zero-point terms. A learned potential proposed the structures, r²SCAN+rVV10 converged them, and any other method is a single point on those. This sort of step missed our check against measurements. Against 3 measured activation energies of hydrides' and HCl's sticking on Si(001) and Ge(001), with zero-point terms added and the lowest of our mechanisms for each, r²SCAN+rVV10 was off by 0.33 eV on average (98% of their mean size), and too low in each. On the same structures the error was 0.26 eV (77%) in HSE06-D3(BJ), 0.21 eV (62%) in rev-vdW-DF2, 0.19 eV (57%) in RPBE. An apparent activation energy of sticking is only a rough measure of the saddle's energy from the gas. RPBE has no dispersion term, so can put a state that dispersion binds, as it does a large adsorbed molecule, far too high. The methods' agreement is therefore also counted without it."], "members": [{"member": "Si", "note": "Its own record lists a doubt. In RPBE another of its products lies lower.", "r²SCAN+rVV10": -2.47, "HSE06-D3(BJ)": -2.61, "rev-vdW-DF2": -2.27, "RPBE": -1.6}, {"member": "Si₀.₂₅Ge₀.₇₅", "note": "Its own record lists a doubt. In RPBE another of its products lies lower.", "r²SCAN+rVV10": -2.41, "HSE06-D3(BJ)": -2.55, "rev-vdW-DF2": -2.13, "RPBE": -1.46}, {"member": "Si₀.₅Ge₀.₅", "note": "Its own record lists a doubt. In RPBE another of its products lies lower.", "r²SCAN+rVV10": -2.41, "HSE06-D3(BJ)": -2.56, "rev-vdW-DF2": -2.15, "RPBE": -1.45}, {"member": "Si₀.₇₅Ge₀.₂₅", "r²SCAN+rVV10": -2.41, "HSE06-D3(BJ)": -2.56, "rev-vdW-DF2": -2.19, "RPBE": -1.5}], "agreement": {"margin": 0.03, "all methods but RPBE": {"on_each_member's_sign": {"agree": 4, "disagree": 0}, "on_each_pair's_order": {"agree": 3, "disagree": 0, "too_close_to_tell": 3}}, "all methods": {"on_each_member's_sign": {"agree": 4, "disagree": 0}, "on_each_pair's_order": {"agree": 3, "disagree": 0, "too_close_to_tell": 3}}, "HSE06-D3(BJ) against r²SCAN+rVV10": {"on_each_member's_sign": {"agree": 4, "disagree": 0}, "on_each_pair's_order": {"agree": 3, "disagree": 0, "too_close_to_tell": 3}, "mean_difference": -0.145, "mean_absolute_difference_as_percent_of_the_mean_size": 6.0, "mean_absolute_difference_in_changes_between_members_as_percent_of_their_mean_size": 22.2}, "rev-vdW-DF2 against r²SCAN+rVV10": {"on_each_member's_sign": {"agree": 4, "disagree": 0}, "on_each_pair's_order": {"agree": 3, "disagree": 0, "too_close_to_tell": 3}, "mean_difference": 0.24, "mean_absolute_difference_as_percent_of_the_mean_size": 9.9, "mean_absolute_difference_in_changes_between_members_as_percent_of_their_mean_size": 155.6}, "RPBE against r²SCAN+rVV10": {"on_each_member's_sign": {"agree": 4, "disagree": 0}, "on_each_pair's_order": {"agree": 3, "disagree": 0, "too_close_to_tell": 3}, "mean_difference": 0.923, "mean_absolute_difference_as_percent_of_the_mean_size": 38.0, "mean_absolute_difference_in_changes_between_members_as_percent_of_their_mean_size": 172.2}}}]}